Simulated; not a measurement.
{"property": "core-level binding energies and their shifts (XPS)", "surface": "bare GaAs(110)", "species": "What this step leaves on the surface.", "step": "Dissociative adsorption, on bare GaAs(110): AlMe₃ monomer dissociates at its bond to Me", "equation": "AlMe₃ → AlMe₂* + Me*", "notation": "A star marks what is bound to the surface. Me is methyl. AlMe₃ arrives as a monomer. Such compounds can form dimers or chains, and the energies leave out what it takes to part those.", "molecules": ["AlMe₃, trimethylaluminium (TMA)"], "structure_from": "r²SCAN+rVV10 in our DFT code relaxed it, after a search with a learned potential. In that functional the step's energy is -1.42 eV, where a negative one is downhill. That doesn't show that the step occurs, and the product may have lower forms.", "series": ["Core levels after a step on several surfaces: AlMe₃ monomer dissociates at its bond to Me, changing the surface", "Core levels after a step on bare GaAs(110): MMe₃ dissociates at its bond to Me, changing the central atom M"], "slab": "The slab was cut from the bulk crystal, with 5 atomic layers and a bare, relaxed back. The lowest 2 are held. Here its cell has 30 Ga, 30 As, Al, 3 C and 9 H in all, on 1.35 nm², which makes 0.74 of the added species per nm².", "definition": "A binding energy is the energy that takes one electron out of that atom's core shell, with the other electrons relaxed and the nuclei held, as in the main line of an X-ray photoelectron spectrum (XPS). It counts from the clean face's vacuum level, with the substrate's own lines held where they are on the clean face, as spectra are aligned in practice. A measured spectrum counts from the sample's Fermi level, and so lies several eV lower, so it's the distances between the lines here, the substrate's included, that compare with one. A shift is this line less the other, so that a positive one is a higher binding energy. Its initial-state part is the change in the depth of the shell's Kohn–Sham level without a hole, and its final-state part is the rest, which is negative where the hole is better screened. Satellites, multiplets and vibrations are left out.", "method": "Plane-wave PAW DFT in VASP 6.6.1, in r²SCAN, HSE06 and PBEsol, all on that one structure, with a cutoff of 450 eV, real-space projectors, Gaussian smearing of 0.05 eV, a shifted 2×2 mesh, and the Coulomb kernel cut off across the vacuum. The PAW files are Ga_d, As_GW, Al_GW, C and H. Each energy is the difference of two self-consistent total energies, with and without the hole (ΔSCF). The hole is spherical and has no spin, and the rest of the core is frozen. The runs have no spin. The electron leaves the slab. Our own classical correction turns the thin slab, with a hole in every cell, into a thick solid with one hole. It treats the hole as a charge in a layered dielectric (after Komsa and Pasquarello, Phys. Rev. Lett. 110, 095505, 2013), whose permittivity is the slab's own answer to a field in r²SCAN. With a hole the bands' fillings are held, with few or no empty bands, so VASP's warnings of too few bands and of their order are expected. The energy is minimised until a step gains under 3 meV, or for at most 16 steps (twice, if those still gain over 30), in PBEsol from the ground state's orbitals, and then in each other functional from the last one's. That aims at the state which grows out of the ground state, though where the hole pulls an empty level down, electrons can drift into it. HSE06 took one point of that mesh, plus r²SCAN's change from there to the whole mesh. Charges are Bader's, from critic2, and count the hole's own. They're only a rough guide to a shift, since a hole makes its atom's basin swell, and the border between two atoms of one element moves easily. So a species' gain of Bader electrons overstates what the hole draws from the slab, most of all where its atom is bonded to the surface. A bond here is a distance within about 0.4 Å of the sum of two covalent radii. For H that is 0.3 Å, so a line's fragment may be named without an H that bridges to the surface.", "scale": "The calculation gives only differences, so each functional is made to match one measured line of each element, which no shift depends on: Al 2p3/2 at 72.7 eV from the Fermi level in aluminium (as given by Preobrajenski et al., 2021), with HSE06 made to match r²SCAN on AlCl3 gas instead; C 1s at 290.84 eV in CH4 gas (as given by Wang and Chong, 2025); Ga 2p3/2 at 1116.4 eV from the Fermi level in gallium (as given by the X-Ray Data Booklet), with HSE06 made to match r²SCAN on GaMe3 gas instead; As 3d5/2 at 41.7 eV from the Fermi level in arsenic (as given by the X-Ray Data Booklet), with HSE06 made to match r²SCAN on AsH3 gas instead. ", "known_errors": "Our lab check was on bare and ended faces of Si, Ge, diamond and SiC, small organic molecules on Si and Ge, and bare III–V faces. r²SCAN missed 31 measured shifts between two lines of one element in one sample by 0.12 eV on average, or 25% of their mean size (HSE06 by 0.12 eV and PBEsol by 0.14 eV), and by 0.6 at most, and had the right sign in 24 of the 25 of 0.2 eV or more. It missed 6 distances between lines of unlike elements by 0.17 eV on average, or 0.06% (HSE06 by 0.16 eV and PBEsol by 0.24 eV), and by 0.3 at most. In a change of those from one species or surface to another it missed by 0.23 eV, or 25% of the changes' mean size. That met our own marks. It had no case like this one, with such a species on this sort of substrate, so these values' errors may be larger. The scale of Al, Ga and As is set in a metallic crystal, and carries over to other materials less well. On such scales r²SCAN's binding energies of gases were off from measurements by -0.1 to +0.1 eV for Sn, -1.2 to -0.3 eV for Ti, -1.1 to -0.3 eV for Cr, +0.3 to +0.4 eV for Fe and +0.2 to +0.9 eV for Co (at most 0.3%), and no other element was tested. A distance between such a line and another element's has that error too, and shifts between like compounds should be surer. On the molecules by which we chose the PAW files, r²SCAN's shifts differed on average from those of all-electron PySCF, whose whole core relaxes, by 0.15 eV for Al (6%; 6 molecules; 0.09 eV in the final-state part alone), 0.05 eV for C (1%; 10 molecules; 0.03 eV in the final-state part alone), 0.04 eV for Ga (2%; 4 molecules; 0.29 eV in the final-state part alone) and 0.07 eV for As (3%; 3 molecules; 0.03 eV in the final-state part alone). In tests on a few insulators and semiconductors, a line moved by 0.03 eV on average and 0.16 at most with the holes twice as far apart, at the same coverage (21 holes, in PBEsol); by 0.03 eV on average and 0.10 at most with a thicker slab (9 holes, in PBEsol); by 0.01 eV on average and 0.08 at most with a finer k-mesh (15 holes, in PBEsol); by 0.03 eV on average and 0.13 at most with a cutoff of 600 eV and exact projectors (9 holes, in r²SCAN). Between our thin slabs of one compound, the distance of the substrate's own lines from each other varies by up to about 0.4 eV (0.7 in SrTiO₃). No shift of a surface species from a free molecule was checked against measurements, and such a one also has the error of the face's vacuum level. The lines are for this coverage, and include the field of the species in the other cells. In three PBEsol tests outside metals, a quarter of the coverage moved a line by 0.14 to 0.37 eV, or 14 to 27% of the species' change to the vacuum level. A line also depends on its structure: bonds 0.02 Å shorter moved one molecule's Hf 4f by 0.22 eV.", "substrate": {"about": "Its own lines are of a hole on one atom near the clean slab's middle, which is only 4 Å under its outermost atoms, moved by their initial-state shifts to the mean of that element's atoms there.", "binding_energy_eV": {"Ga 2p3/2": {"r²SCAN": 1121.82, "HSE06": 1121.84, "PBEsol": 1121.66}, "As 3d5/2": {"r²SCAN": 45.7, "HSE06": 45.74, "PBEsol": 45.76}}, "electronic_permittivity_in_the_slab's_middle_in_r²SCAN": 12.1, "change_of_the_vacuum_level_from_the_clean_face's_in_r²SCAN_eV": -0.18}, "lines": [{"line": "Al 2p3/2", "atom": "Al1", "which_is": "Al in C2H6Al, bonded to 2 C, and to 2 As of the surface", "atoms_like_it_with_itself": 1, "bond_lengths_ang": {"C": [1.95, 1.97], "surface As": [2.56, 2.67]}, "height_over_the_clean_face's_outermost_heavy_atom_ang": 1.5, "binding_energy_eV": {"r²SCAN": 78.01, "HSE06": 77.96, "PBEsol": 77.9}, "shifts": [{"from": "free AlMe3's Al bonded to 3 C", "eV": {"r²SCAN": -1.33, "HSE06": -1.34, "PBEsol": -1.42}, "initial-state_part_in_r²SCAN_eV": 1.22, "final-state_part_in_r²SCAN_eV": -2.55}], "in_r²SCAN": {"bader_charge_without_and_with_the_hole_e": [2.17, 1.73], "species'_gain_of_bader_electrons_with_the_hole": 0.93, "correction_for_the_hole's_images_already_included_eV": 2.33}}, {"line": "C 1s", "atom": "C2", "which_is": "C in CH3, bonded to 3 H, and to Ga of the surface", "atoms_like_it_with_itself": 1, "bond_lengths_ang": {"H": [1.09, 1.09, 1.09], "surface Ga": [1.97]}, "height_over_the_clean_face's_outermost_heavy_atom_ang": 1.6, "binding_energy_eV": {"r²SCAN": 287.95, "HSE06": 287.93, "PBEsol": 288.04}, "shifts": [{"from": "free AlMe3's C bonded to 3 H and Al", "eV": {"r²SCAN": -1.5, "HSE06": -1.55, "PBEsol": -1.51}, "initial-state_part_in_r²SCAN_eV": 0.7, "final-state_part_in_r²SCAN_eV": -2.2}], "in_r²SCAN": {"bader_charge_without_and_with_the_hole_e": [-0.37, -1.21], "species'_gain_of_bader_electrons_with_the_hole": 0.42, "correction_for_the_hole's_images_already_included_eV": 2.37}}, {"line": "C 1s", "atom": "C3", "which_is": "C in C2H6Al, bonded to 3 H and Al", "atoms_like_it_with_itself": 1, "bond_lengths_ang": {"H": [1.09, 1.09, 1.09], "Al": [1.95]}, "height_over_the_clean_face's_outermost_heavy_atom_ang": 3.0, "binding_energy_eV": {"r²SCAN": 288.31, "HSE06": 288.32, "PBEsol": 288.38}, "shifts": [{"from": "free AlMe3's C bonded to 3 H and Al", "eV": {"r²SCAN": -1.14, "HSE06": -1.16, "PBEsol": -1.17}, "initial-state_part_in_r²SCAN_eV": 0.51, "final-state_part_in_r²SCAN_eV": -1.65}], "in_r²SCAN": {"bader_charge_without_and_with_the_hole_e": [-0.74, -1.38], "species'_gain_of_bader_electrons_with_the_hole": 0.21, "correction_for_the_hole's_images_already_included_eV": 2.67}}, {"line": "C 1s", "atom": "C4", "which_is": "C in C2H6Al, bonded to 3 H and Al", "atoms_like_it_with_itself": 1, "bond_lengths_ang": {"H": [1.09, 1.1, 1.1], "Al": [1.97]}, "height_over_the_clean_face's_outermost_heavy_atom_ang": 1.7, "binding_energy_eV": {"r²SCAN": 288.36, "HSE06": 288.37, "PBEsol": 288.38}, "shifts": [{"from": "free AlMe3's C bonded to 3 H and Al", "eV": {"r²SCAN": -1.09, "HSE06": -1.11, "PBEsol": -1.17}, "initial-state_part_in_r²SCAN_eV": 0.98, "final-state_part_in_r²SCAN_eV": -2.07}], "in_r²SCAN": {"bader_charge_without_and_with_the_hole_e": [-0.71, -1.41], "species'_gain_of_bader_electrons_with_the_hole": 0.21, "correction_for_the_hole's_images_already_included_eV": 2.41}}, {"line": "Ga 2p3/2", "atom": "Ga5", "which_is": "surface Ga bonded to 3 As, and to C of the species", "atoms_like_it_with_itself": 1, "bond_lengths_ang": {"As": [2.49, 2.5, 2.58], "species C": [1.97]}, "height_over_the_clean_face's_outermost_heavy_atom_ang": -0.1, "binding_energy_eV": {"r²SCAN": 1121.48, "HSE06": 1121.49, "PBEsol": 1121.35}, "shifts": [{"from": "the substrate's own line", "eV": {"r²SCAN": -0.34, "HSE06": -0.34, "PBEsol": -0.3}, "initial-state_part_in_r²SCAN_eV": -0.65, "final-state_part_in_r²SCAN_eV": 0.31}], "in_r²SCAN": {"bader_charge_without_and_with_the_hole_e": [0.9, 0.89], "correction_for_the_hole's_images_already_included_eV": 2.18}}, {"line": "As 3d5/2", "atom": "As6", "which_is": "surface As bonded to 3 Ga, and to Al of the species", "atoms_like_it_with_itself": 2, "bond_lengths_ang": {"Ga": [2.4, 2.45, 2.58], "species Al": [2.56]}, "height_over_the_clean_face's_outermost_heavy_atom_ang": -0.1, "binding_energy_eV": {"r²SCAN": 45.61, "HSE06": 45.66, "PBEsol": 45.69}, "shifts": [{"from": "the substrate's own line", "eV": {"r²SCAN": -0.08, "HSE06": -0.07, "PBEsol": -0.07}, "initial-state_part_in_r²SCAN_eV": -0.26, "final-state_part_in_r²SCAN_eV": 0.18}], "in_r²SCAN": {"bader_charge_without_and_with_the_hole_e": [-1.0, -0.95], "range_of_the_like_atoms'_initial-state_shifts_from_this_one_eV": [0.0, 0.22], "correction_for_the_hole's_images_already_included_eV": 2.15}}], "agreement_of_the_functionals": {"shifts_whose_sign_they_agree_on": 5, "shifts_whose_sign_they_disagree_on": 0, "other_shifts_within_0.1_eV_of_zero_in_one_or_more": 1, "their_mean_span": "0.05 eV, or 5% of the shifts' mean size"}, "clean_face's_top_atoms'_binding_energies_in_r²SCAN_eV": ["As bonded to 3 Ga, 0.0 Å deep: 45.49", "Ga bonded to 3 As, 0.7 Å deep: 1122.11"], "structure": {"about": "In Å, with z along the outward normal. The atoms with lines are numbered, and the rest of the species and the slab's nearest atoms follow.", "cell_ang": [[11.98, 0.0, 0.0], [0.0, 11.295, 0.0], [0.0, 0.0, 23.0]], "atoms": ["Al1 0.00 0.00 0.00", "C2 3.83 -3.23 0.13", "C3 -0.07 -1.25 1.50", "C4 -0.10 1.96 0.18", "Ga5 3.98 -2.19 -1.53", "As6 1.83 -0.76 -1.62", "H 3.85 -2.54 0.97", "H 4.67 -3.92 0.22", "H 2.90 -3.80 0.15", "H -0.96 -1.09 2.11", "H 0.81 -1.12 2.14", "H -0.08 -2.30 1.18", "H 0.82 2.42 -0.20", "H -0.97 2.32 -0.39", "H -0.24 2.30 1.20", "Ga -0.08 -2.02 -2.34", "Ga -0.10 3.84 -2.09", "Ga 1.88 0.60 -3.67", "As 5.87 -0.58 -1.42", "As 3.90 -3.55 -3.62", "As -1.99 -0.76 -1.61", "As 1.92 5.04 -1.49", "As -2.11 5.05 -1.49", "As -6.08 5.01 -1.48", "As -0.09 2.05 -3.72"]}, "run_times": ["the ground state of a slab in VASP, in PBEsol and then r²SCAN, with its answer to a field (73 atoms): 859 s on 16 vCPUs (AMD EPYC).", "the ground state of a slab in VASP, in PBEsol and then r²SCAN and then HSE06 (73 atoms): 1,245 s on 16 vCPUs (AMD EPYC).", "a core hole of a slab in VASP, in PBEsol and then r²SCAN, 6 runs (73 atoms): 334 to 874 s each on 16 vCPUs (AMD EPYC, Intel Xeon).", "a core hole of a slab in VASP, in PBEsol and then r²SCAN and then HSE06, 6 runs (73 atoms): 662 to 877 s each on 16 vCPUs (AMD EPYC, Intel Xeon)."]}